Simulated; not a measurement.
{"formula": "Ba6Au2As", "space_group": "Pnnm", "property": "electric field gradients and quadrupole couplings", "method": {"name": "r²SCAN", "program": "dft", "known_error": "These runs use's own PAW data, which differ from the ground state's."}, "notes": ["The gradients are for atoms at rest. Vzz is the tensor's principal value of largest size. A coupling is the size of eQVzz/h, for the isotope's tabulated quadrupole moment Q (Stone, IAEA, INDC(NDS)-0833, 2021). A site's number counts its element's sites in the structure's order.", "Spin–orbit coupling is left out, which can move the gradients at and beside Au. In our tests it moved some heavy elements' by next to nothing, and Bi's in Bi₂Se₃ by over half."], "caution": "Some of these results are doubtful; see the notes after them.", "structure": {"cell": {"a": 7.777, "b": 8.265, "c": 13.979}, "sites": [["Ba", "4g", 0.2253, 0.1682, 0], ["Ba", "8h", 0.2356, 0.6662, 0.1642], ["Au", "4e", 0, 0, 0.176], ["As", "2c", 0, 0.5, 0]], "relaxed_in": "r²SCAN", "starting_structure": "a calculated one from the Alexandria database"}, "values": {"sites": {"Ba1": {"Vzz_1e21_V_per_m2": -7.32, "asymmetry": 0.06, "isotope": "137Ba", "quadrupole_coupling_size_MHz": 41.8, "highest_NQR_line_MHz": 20.9}, "Ba2": {"Vzz_1e21_V_per_m2": -11.3, "asymmetry": 0.75, "isotope": "137Ba", "quadrupole_coupling_size_MHz": 64.4, "highest_NQR_line_MHz": 35.1}, "Au": {"Vzz_1e21_V_per_m2": 7.22, "asymmetry": 0.04, "Vzz_axis": "at 48° to its shortest bond (to Ba)", "isotope": "197Au", "quadrupole_coupling_size_MHz": 95.5, "highest_NQR_line_MHz": 47.7}, "As": {"Vzz_1e21_V_per_m2": 0.36, "asymmetry": 0.64, "isotope": "75As", "quadrupole_coupling_size_MHz": 2.67, "highest_NQR_line_MHz": 1.43}}}, "ground_state": {"method": "r²SCAN", "program": "dft", "energy_above_hull_meV_per_atom": 55, "magnetic_order": "none", "kind_of_order_is_decided_in_this_method": false}, "notes_on_the_results": {"notes": ["Among the atoms of Au, Vzz lies along 2 different directions.", "By Löwdin's projections in the DFT code, Au's d orbitals hold 9.71 electrons, and dxy + dx²−y² − (dxz + dyz)/2 − dz² is 0.00, with z along the axis of Vzz. These counts move charge from anions to cations, so they compare only between sites with like neighbours, and to about 0.03 electron. A positive imbalance makes Vzz more positive, but uneven p orbitals, which aren't counted, often outweigh it.", "The gradient at Au is less sure than the known error says. Those of linear gold(I) were 11 to 38% too small, and those of square-planar gold(III) up to 1.9 mm/s off, most of all where the measured one is near zero.", "At Ba1, Ba2 and As, a coarser mesh of k-points may change the gradient by up to a quarter, or by 0.04 × 10²¹ V/m² where it is small."]}, "run_times": {"this_property": ["r²SCAN single point with electric field gradients (18 atoms, 216 k-points): 6.7 min on 4 vCPUs (Intel Xeon).", "r²SCAN single point with electric field gradients on a coarser k-mesh as a check (18 atoms, 108 k-points): 2.6 min on 4 vCPUs (Intel Xeon).", "r²SCAN single point (18 atoms, 108 k-points): 62 s on 16 vCPUs (Intel Xeon).", "Together these used 54 vCPU-minutes."]}}